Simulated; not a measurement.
{"material": "perovskite BaTiO₃, as a (110) film at −2% biaxial strain", "wanted": "its permittivity, soft modes and gap, as a capacitor's dielectric", "series": ["perovskite ATiO₃, as a (110) film at −2% biaxial strain: A changes", "perovskite BaTiO₃, as a (hkl) film at −2% biaxial strain: the film's plane changes", "perovskite BaTiO₃, as a (110) film under biaxial strain: the strain changes", "perovskite BaMO₃, as a (110) film at −2% biaxial strain: M changes"], "method": "Plane-wave PAW DFT in VASP 6.6.1 (a patched build, r10), at 0 K and without spin, in a neutral periodic cell, Ba₄Ti₄O₁₂. It has a cutoff of 600 eV, mostly the GW potentials, a correction for Pulay stress, and 16 k-points, moved a quarter of a step off Γ. The learned potential PET-MAD searched for distortions from 34 shaken starts, in 2 orientations, and PBEsol relaxed its lowest 3 minima and went on from the lowest. Each functional relaxed the atoms and the lattice itself, and went on downhill wherever a vibration at Γ was unstable, alone or with a strain, whose stiffness was taken from the learned potential. So only distortions with this cell's period were tried. The film is a bulk cell with no surfaces, which can stretch and shear out of its plane. Its strain is counted from the stress-free cell's lattice in the same functional, made cubic at its own volume, and is positive in tension. Force constants are by central differences: along all 57 directions in PBEsol, and along the soft and polar ones (9 in r²SCAN+rVV10 and 10 in the LDA) in the others, with PBEsol's between the rest. Optical permittivities and Born charges are by perturbation theory, which VASP doesn't have for meta-GGAs. So each permittivity that is labelled r²SCAN+rVV10 has that functional's structure and forces, but PBEsol's optical part and Born charges on that structure. For fields of 1 MV/cm, the atoms are relaxed at fixed strain under the field's forces on their zero-field Born charges, with the symmetry that the field leaves. Gaps are on a finer mesh through Γ. A hybrid's is for the r²SCAN+rVV10 structure, as PBEsol's gap there plus the hybrid's change from it on a coarse mesh. The dielectric-dependent hybrid is PBE0 with its share of exact exchange set to 1 over PBEsol's mean optical permittivity there.", "definitions": "Permittivities are relative and at fixed strain, for one domain with classical ions at 0 K, and have no part from moving walls, hopping defects or carriers. a, b and c are the conventional axes of the ideal perovskite structure, as this cell deforms them. Where it shears them, values along a, b and c are along the three perpendicular directions that lie nearest to them. A mean is a third of the trace. A numerical range is for every force constant being 0.1 eV/Å² stiffer or softer, and a permittivity is given as over a value where a direction that carries a dipole is too flat to resolve. The permittivity between two fields is the change in electric displacement over the change in field, each applied to the relaxed cell. An axis's soft mode is the lowest transverse vibration that gives at least a tenth of the ions' permittivity along it, or else the one that gives most. Where several give about a tenth, a slight change in the forces can change which that is. Even with no strain, a film's plane can split equal vibrations, and so their share. A negative frequency is an imaginary one. A polar distortion is one that allows a polarisation which the ions on their ideal sites wouldn't, and may be only a dopant's off-centring. Shifts are from the nearest ideal sites, less the anions' mean shift. Their polarisation has no part from the electrons, and includes that of the atoms that move around a dopant or vacancy, which isn't ferroelectricity. Space groups hold within 0.012 Å, and coordinations are Hoppe's effective ones. A cell's framework is the bonds of the cations on Ti's sites, up to 1.3 times each one's mean length. The cell counts as its phase while it keeps most of the ideal framework's bonds, gains few others, and keeps roughly its shape, so it may be tilted, distorted, or rebuilt around a dopant.", "known_errors": ["Against measurements, where the first method is judged by marks that were set beforehand. In these checks alone, a cell with any polar distortion counts as having a 1/ε of 0, since none of the measured crystals is ferroelectric.", "1/ε of titanates and KTaO₃ at room temperature, in r²SCAN+rVV10, PBEsol and the LDA: 5 values are off by a mean 46%, 61% and 32%, or with signs −43%, −61% and −12% (mark 20%). That misses. Scored again afterwards, with each polar cell's own permittivity: 5 values are off by a mean 36%, 42% and 32%, or with signs −33%, −41% and −12%.", "1/ε of rutile, titanates and BaZrO₃ under 50 K, in r²SCAN+rVV10, PBEsol and the LDA: 6 values are off by a mean 32%, 49% and 31%, or with signs −27%, −49% and −2.7% (mark 20%). That misses.", "1/ε between undoped oxides or their axes, in r²SCAN+rVV10, PBEsol and the LDA: 20 changes are off by 23%, 24% and 26% of their mean size (mark 50%); the sign is right in 20, 20 and 20 of 20 (mark 80%). That passes. Scored again afterwards, with each polar cell's own permittivity: 20 changes are off by 24%, 26% and 26% of their mean size; the sign is right in 20, 19 and 20 of 20.", "Whether a crystal, alloy or strained film is ferroelectric when cold, in r²SCAN+rVV10, PBEsol and the LDA: it's right in 17, 15 and 17 of 19 (mark 80%). That passes.", "Anatase's soft mode under strain, with no measurement on strained rutile, in r²SCAN+rVV10, PBEsol and the LDA: 3 changes are off by 113%, 121% and 62% of their mean size (mark 50%); the sign is right in 3, 3 and 3 of 3 (mark 100%). That misses.", "SrTiO₃'s permittivity between ±1 MV/cm at room temperature, from a fit that is probably extrapolated, and which of two directions in rutile a field lowers more, in r²SCAN+rVV10, PBEsol and the LDA: 1 value is off by 39%, 54% and 17%, or with signs 39%, 54% and 17% (mark 30%); the sign is right in 1, 1 and 1 of 1 (mark 100%). That misses.", "Undoped oxides' soft modes at room temperature, in r²SCAN+rVV10, PBEsol and the LDA: 11 values are off by a mean 17%, 27% and 15%, or with signs −14%, −27% and −9% (mark 15%). That misses.", "Lattice constants from rutile to RuO₂, IrO₂ and SnO₂, in r²SCAN+rVV10, PBEsol and the LDA: 6 changes are off by 10%, 17% and 16% of their mean size (mark 20%); the sign is right in 6, 6 and 6 of 6 (mark 100%). That passes.", "Undoped oxides' lattice constants at room temperature, in r²SCAN+rVV10, PBEsol and the LDA: 12 values are off by a mean 0.2%, 0.3% and 1.2%, or with signs −0.2%, −0.3% and −1.2% (mark 0.5%). That passes.", "Undoped oxides' optical permittivity, which for the first method is PBEsol's on its structure, in r²SCAN+rVV10, PBEsol and the LDA: 7 values are off by a mean 15%, 16% and 15%, or with signs 15%, 16% and 15% (mark 10%). That misses.", "Undoped oxides' gaps, mostly optical ones, in HSE06, the dielectric-dependent hybrid, r²SCAN+rVV10, PBEsol and the LDA: 18 values are off by a mean 8%, 6%, 29%, 42% and 40%, or with signs −2.6%, 3.0%, −29%, −42% and −40% (mark 10%); 11 changes are off by 38%, 20%, 38%, 48% and 43% of their mean size (mark 50%); the sign is right in 10, 11, 10, 9 and 10 of 11 (mark 80%). That passes.", "A ferroelectric cell's permittivity is that of one frozen domain. So a dopant or strain that makes it more polar can lower it here, and yet raise it at room temperature, by bringing the Curie point nearer. No such permittivity has a check against measurements.", "A finer k-mesh moved a soft mode's force constant by up to 0.1 eV/Å² in rutile, anatase and SrTiO₃, which is about 3% of a permittivity of 100, and 30% of one of 1,000. Equivalent axes can differ by as much. Four cases were repeated whole on finer meshes, which moved their gaps by under 1%.", "In the first 63 repeats in Quantum ESPRESSO, with other potentials, PBEsol's 1/ε differed by a median 3%. Soft crystals differed more: KTaO₃'s permittivity was about 330 here and 2,500 there, and BaO's 109 and 75.", "The learned potential slightly favours polar forms. Of the first 135 cells that were searched again from another seed, two ended lower, by 1 and 4 meV per formula unit. "], "doubts": ["Some of these results are doubtful; see the notes after them."], "static_permittivity_normal_to_the_film": {"r²SCAN+rVV10": 34.7, "PBEsol": 40.6, "LDA": 64.7}, "static_permittivity_along_a_b_c": {"r²SCAN+rVV10": [41.1, 41.1, 284], "PBEsol": [46.9, 46.9, 238], "LDA": [72.2, 72.2, 133]}, "mean_static_permittivity": {"r²SCAN+rVV10": 122, "PBEsol": 111, "LDA": 92.5}, "principal_static_permittivities": {"r²SCAN+rVV10": [34.7, 47.6, 284], "PBEsol": [40.6, 53.2, 238], "LDA": [64.7, 79.7, 133]}, "optical_permittivity_along_a_b_c": {"PBEsol on the r²SCAN+rVV10 structure": [5.97, 5.97, 6.4], "PBEsol": [6.03, 6.03, 6.44], "LDA": [6.29, 6.29, 6.6]}, "normal to the film": {"static_permittivity's_numerical_range": {"r²SCAN+rVV10": [34.3, 35.1], "PBEsol": [40.0, 41.2], "LDA": [63.3, 66.2]}, "permittivity_between_fields_of_±1_MV_per_cm": {"r²SCAN+rVV10": 34.8, "PBEsol": 41.2, "LDA": 76.9}, "polarisation_gained_in_each_field_uC_per_cm2": {"r²SCAN+rVV10": [2.8, 3.18], "PBEsol": [3.24, 3.87], "LDA": [4.8, 8.65]}, "energy_stored_in_each_field_J_per_cm3": {"r²SCAN+rVV10": [1.36, 1.62], "PBEsol": [1.57, 2.01], "LDA": [2.23, 5.12]}}, "soft_mode_along_a_b_c_per_cm": {"r²SCAN+rVV10": [199, 199, 96], "PBEsol": [188, 188, 106], "LDA": [173, 173, 148]}, "its_share_of_the_ions'_permittivity": {"r²SCAN+rVV10": [0.11, 0.11, 0.99], "PBEsol": [0.15, 0.15, 0.99], "LDA": [0.12, 0.12, 0.98]}, "the_cell's_lowest_and_highest_optical_vibration_per_cm": {"PBEsol": [105, 787]}, "gap_eV": {"r²SCAN+rVV10": 2.46, "PBEsol": 2.04, "LDA": 1.91, "HSE06": 3.56, "dielectric-dependent hybrid": 3.52}, "dielectric-dependent_hybrid's_share_of_exact_exchange": 0.163, "space_group": {"r²SCAN+rVV10": "Amm2, with a polar distortion", "PBEsol": "Amm2, with a polar distortion", "LDA": "Amm2, with a polar distortion"}, "a_b_c_A": {"r²SCAN+rVV10": [3.992, 3.992, 3.926], "PBEsol": [3.978, 3.978, 3.91], "LDA": [3.935, 3.935, 3.869]}, "angles_deg": {"r²SCAN+rVV10": [90.0, 90.0, 88.1], "PBEsol": [90.0, 90.0, 88.1], "LDA": [90.0, 90.0, 88.1]}, "volume_per_formula_unit_A3": {"r²SCAN+rVV10": 62.53, "PBEsol": 61.83, "LDA": 59.87}, "mean_polar_shift_of_Ti_along_a_b_c_A": {"r²SCAN+rVV10": [0.113, 0.114, 0.0], "PBEsol": [0.108, 0.108, 0.0], "LDA": [0.081, 0.081, 0.0]}, "polarisation_of_the_ions'_shifts_by_formal_charges_uC_per_cm2": {"r²SCAN+rVV10": 20.8, "PBEsol": 20.3, "LDA": 15.6}, "mean_angle_at_the_anions_that_join_octahedra_deg": {"r²SCAN+rVV10": 173.2, "PBEsol": 173.3, "LDA": 174.9}, "as_a_film": {"normal_along_a_b_c": [0.71, 0.71, 0.0], "mean_stress_in_the_plane_GPa": {"r²SCAN+rVV10": -6.4, "PBEsol": -6.3, "LDA": -7.7}, "energy_over_the_stress-free_cell_meV_per_formula_unit": {"r²SCAN+rVV10": 45.0, "PBEsol": 44.0, "LDA": 52.6}}, "what_explains_them_in_r²SCAN+rVV10": {"by_element": {"Ba": {"mean_bond_A": 2.802, "shortest_bond_A": 2.765, "coordination": 11.9, "largest_shift_A": 0.09, "mean_PBEsol_born_charge_along_a_b_c_e": [2.82, 2.82, 2.77]}, "Ti": {"mean_bond_A": 1.951, "shortest_bond_A": 1.867, "coordination": 5.4, "largest_shift_A": 0.16, "mean_PBEsol_born_charge_along_a_b_c_e": [6.2, 6.2, 7.01]}, "O": {"largest_shift_A": 0.02, "mean_PBEsol_born_charge_along_a_b_c_e": [-3.01, -3.01, -3.26]}}, "framework's_bonds": {"ideal": 24, "lost": 0, "new": 0}, "valence_edge": {"over_the_mean_potential_at_the_oxygen_cores_eV": 122.1, "elements'_shares": {"O": 0.99}}, "conduction_edge": {"over_the_mean_potential_at_the_oxygen_cores_eV": 124.56, "elements'_shares": {"Ti": 0.93, "O": 0.06}}}, "changes": {"from": "perovskite BaTiO₃, as a (110) film at 0% biaxial strain", "1000 over the static permittivity normal to the film": {"r²SCAN+rVV10": 2.3, "PBEsol": 1.8, "LDA": 0.8, "methods_agree_on_the_sign": "yes"}, "1000 over the mean static permittivity": {"r²SCAN+rVV10": -12.6, "PBEsol": -9.2, "LDA": -0.8, "methods_agree_on_the_sign": "yes"}, "the permittivity between fields of ±1 MV/cm normal to the film": {"r²SCAN+rVV10": -3.2, "PBEsol": -3.6, "LDA": -249.1, "methods_agree_on_the_sign": "yes"}, "the gap, in eV": {"r²SCAN+rVV10": -0.3, "PBEsol": -0.28, "LDA": -0.22, "HSE06": -0.31, "dielectric-dependent hybrid": -0.37, "methods_agree_on_the_sign": "yes"}}, "r²SCAN+rVV10_structure": {"cell_A": [[3.992, 0.066, -3.926], [3.992, 0.066, 3.926], [-0.132, -7.984, 0.0]], "fractional_positions": {"Ba": "0.0032 0.0032 0.4968; 0.0032 0.0032 0.9968; 0.5032 0.5032 0.4968; 0.5032 0.5032 0.9968", "Ti": "0.0097 0.5097 0.7403; 0.0097 0.5097 0.2403; 0.5097 0.0097 0.7403; 0.5097 0.0097 0.2403", "O": "0.9972 0.4972 0.5063; 0.9972 0.4972 0.0063; 0.2463 0.2463 0.7537; 0.4972 0.9972 0.5063; 0.2463 0.2463 0.2537; 0.4972 0.9972 0.0063; 0.2437 0.7437 0.7528; 0.2437 0.7437 0.2528; 0.7437 0.2437 0.7528; 0.7463 0.7463 0.7537; 0.7437 0.2437 0.2528; 0.7463 0.7463 0.2537"}}, "notes_on_the_results": {"doubts": ["In the LDA a field of 1 MV/cm polarises it over 50% more than its static permittivity would, so it's probably driven into or near another form, and may not come back.", "In r²SCAN+rVV10, PBEsol and the LDA the cell is polar, so its permittivity may be a frozen ferroelectric's, and far from that at room temperature."]}, "run_times": ["a search with the learned potential PET-MAD, 2 runs (20 atoms): 81 to 85 s each on 16 vCPUs (AMD EPYC).", "PBEsol relaxation in VASP, 8 runs (20 atoms): 166 to 390 s each on 16 vCPUs (AMD EPYC, Intel Xeon).", "PBEsol forces on displaced atoms in VASP, 4 runs (20 atoms): 516 to 845 s each on 16 vCPUs (AMD EPYC, Intel Xeon).", "r²SCAN+rVV10 relaxation in VASP, 2 runs (20 atoms): 592 to 628 s each on 16 vCPUs (AMD EPYC).", "PBEsol permittivity and Born charges by perturbation theory in VASP, 3 runs (20 atoms): 722 to 1,120 s each on 16 vCPUs (AMD EPYC, Intel Xeon).", "r²SCAN+rVV10 forces on displaced atoms in VASP, 4 runs (20 atoms): 716 to 932 s each on 16 vCPUs (AMD EPYC, Intel Xeon).", "r²SCAN+rVV10 relaxation under constant forces in VASP, 2 runs (20 atoms): 633 to 739 s each on 16 vCPUs (AMD EPYC).", "r²SCAN+rVV10 levels on a fine mesh in VASP (20 atoms): 387 s on 16 vCPUs (Intel Xeon).", "PBEsol relaxation under constant forces in VASP, 2 runs (20 atoms): 249 to 435 s each on 16 vCPUs (AMD EPYC).", "PBEsol levels on a fine mesh in VASP, 3 runs (20 atoms): 163 to 291 s each on 16 vCPUs (AMD EPYC).", "LDA relaxation in VASP, 2 runs (20 atoms): 174 to 214 s each on 16 vCPUs (AMD EPYC, Intel Xeon).", "LDA forces on displaced atoms in VASP, 3 runs (20 atoms): 144 to 556 s each on 16 vCPUs (AMD EPYC).", "LDA permittivity and Born charges by perturbation theory in VASP (20 atoms): 663 s on 16 vCPUs (AMD EPYC).", "LDA relaxation under constant forces in VASP, 2 runs (20 atoms): 226 to 280 s each on 16 vCPUs (AMD EPYC).", "LDA levels on a fine mesh in VASP (20 atoms): 183 s on 16 vCPUs (AMD EPYC).", "HSE06 single point in VASP, 2 runs (20 atoms): 356 to 410 s each on 32 vCPUs (AMD EPYC, Intel Xeon).", "dielectric-dependent hybrid single point in VASP (20 atoms): 293 s on 32 vCPUs (AMD EPYC)."]}